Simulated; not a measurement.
{"formula": "SmBO3", "space_group": "P-1", "property": "Bader charges", "method": {"name": "r²SCAN, with Bader's analysis of the density", "program": "our DFT code", "known_error": "In our tests on ten compounds of lanthanides with 4f in the core, our DFT code's charge on the lanthanide was 0.03 to 0.08 e higher than VASP's, and no other element's differed by more."}, "notes": ["A Bader charge is not an oxidation state: in a salt it's usually smaller, and in an alloy it also counts how the atoms share the space.", "Our own script averages the atoms' charges, and gives any maximum of the density on a bond between two like atoms of a non-metal or metalloid to those atoms.", "The remaining notes are on the crystal's structure and ground state.", "A measured crystal that otherwise matches it is reported with a distortion to a lower symmetry, which the calculated one lacks.", "A real form can lie above another if it is made at high pressure or temperature. DFT can also misrank two forms, as r²SCAN puts rutile above anatase, and hcp Co above bcc.", "Sm is calculated as trivalent, with its 4f electrons held in the core, so their moment and levels are left out. Its PAW file is pslibrary's, regenerated with an added f projector that was set by agreement with VASP.", "Sm's empty 4f level may really lie below the conduction band, and narrow the gap.", "The gap in r²SCAN is usually too narrow, unless a real 4f level lies inside it."], "caution": "The crystal's structure or ground state is in some doubt; see the notes after the results.", "structure": {"cell": {"a": 6.234, "b": 6.487, "c": 6.492, "alpha": 93.09, "beta": 107.91, "gamma": 107.44}, "sites": [["Sm", "2i", 0.0589, 0.3455, 0.271], ["Sm", "2i", 0.4377, 0.2178, 0.8133], ["B", "2i", 0.0228, 0.7861, 0.2405], ["B", "2i", 0.4905, 0.2712, 0.2763], ["O", "2i", 0.0304, 0.0261, 0.7706], ["O", "2i", 0.0891, 0.3636, 0.6464], ["O", "2i", 0.1499, 0.717, 0.1281], ["O", "2i", 0.3752, 0.3845, 0.1279], ["O", "2i", 0.3781, 0.8343, 0.7971], ["O", "2i", 0.4541, 0.2661, 0.4708]], "relaxed_in": "r²SCAN", "starting_structure": "a measured one from the Crystallography Open Database"}, "values": {"mean_charges_e": {"Sm": 2.28, "B": 2.41, "O": -1.56}, "mean_basin_volumes_Å3": {"Sm": 14.8, "B": 1.5, "O": 14.1}}, "ground_state": {"method": "r²SCAN", "program": "our DFT code", "energy_above_hull_meV_per_atom": 10, "magnetic_order_without_4f_moments": "none"}, "notes_on_the_results": {"notes": ["The remaining notes are on the crystal's structure and ground state.", "The crystal's relaxation began in space group P1 with 20 atoms in the primitive cell, and ended within 0.03 Å of the higher symmetry of space group P-1.", "The crystal lies 10 meV per atom above another structure of this formula, one built by analogy with a form of GdBO₃, in space group C2/c."]}, "run_times": {"this_property": ["Our DFT code, r²SCAN single point with Bader charges (20 atoms, 180 k-points): 21 s on 16 vCPUs (AMD EPYC)."]}}